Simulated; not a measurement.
{"material": "amorphous In₄₃Zn₂₈Ga₂₀Hf₉ oxide", "family": "amorphous oxide semiconductors", "design": {"base": "In", "second": "Hf", "second_percent": 9, "third": "Zn", "third_percent": 28, "fourth": "Ga", "fourth_percent": 20}, "nominal_atomic_percent": {"Ga": 8.32, "Hf": 3.74, "In": 17.88, "O": 58.42, "Zn": 11.64}, "method": "One cell of this glass, which learned potentials quenched from the melt and DFT then relaxed. One cell's values scatter about the glass's. Springs kept the hot anions from pairing. So fast a quench leaves more disorder than a real glass has, and the composition may really crystallise or unmix. VASP then calculated the cells in r²SCAN+rVV10 at one k-point, without spin. A cell counts as relaxed if no force is over 0.15 eV/Å. A learned potential proposes how the ions follow a strain or a field, and directions in which it slides are pinned. That can leave one cell's modulus a fifth too high. The moduli are Voigt's averages, an upper bound. Neighbours are counted within 1.32 times the cation's usual distance to its three nearest anions, and their means are over the cations. The mean bond length averages each kind of bond's median. The formation energy is from the elements' crystals and molecules, whose runs had their own cutoff and k-meshes, with no correction. The electrons' responses are plain r²SCAN's. ε∞ is from our DFT code, by perturbation theory on a 3×3×3 mesh, with the cells as VASP had relaxed them. The ions' part of κ is VASP's, with Born charges from a finite field at one k-point. The spectrum is VASP's, of independent electrons on a 3×3×3 mesh, with the empty bands raised by HSE06's shift. Tauc's line is fitted where α is 30,000 to 200,000 per cm, and no gap is given where it ends well below the cells' lowest transitions. The index is at 633 nm, from our DFT code's ε∞, with that spectrum's dispersion.", "check_against_measurements": {"summary": "Against measurements on dense films and bulk glasses of oxides and oxynitrides, this method's mean error, and its root-mean-square error in a change, were: density 1% low and 5% (45 cases); Young's modulus 18% low and 21% (29 cases); index 1% high and 3% (34 cases); dielectric constant κ 3% low and 37% (76 cases); Tauc gap 13% low and 23% (31 cases, and 1 with no value). Over amorphous materials of all sorts, they were 1% high and 2% for 50 bond lengths, and 1% high and 13% for 53 coordination numbers. No formation energy or thermal conductivity was compared. Those cases had ε∞ from VASP's finite field at one k-point, so the index and κ with our DFT code's ε∞ haven't been compared with measurements.", "properties": {"density": {"bar": "met", "least_change_taken_as_resolved": "12%"}, "Young's modulus": {"bar": "missed, with an error in a change of 21% (23% among films), against a bar of 11% and 64% for predicting no change", "least_change_taken_as_resolved": "26%"}, "refractive index": {"bar": "missed, with an error in a change of 4.1% among films, against a bar of 3.5% and 19% for predicting no change", "least_change_taken_as_resolved": "7%"}, "dielectric constant κ": {"bar": "missed, with an error in a change of 37% (45% among films), against a bar of 15% and 90% for predicting no change", "least_change_taken_as_resolved": "57%"}, "mean bond length": {"bar": "missed, with an error in a change of 2.7% among films, against a bar of 2% and 22% for predicting no change", "least_change_taken_as_resolved": "4%"}, "mean coordination number": {"bar": "missed, with an error in a change of 13% (15% among films), against a bar of 10% and 69% for predicting no change", "least_change_taken_as_resolved": "17%"}}}, "atoms_in_the_cell": {"Ga": 8, "Hf": 4, "In": 18, "O": 59, "Zn": 12}, "density_g_per_cm3": 6.606, "youngs_modulus_gpa": 106.221, "mean_coordination": 5.143, "mean_bond_length_angstrom": 2.072, "formation_energy_ev_per_atom": -2.005, "static_dielectric_constant": 15.853, "refractive_index": 2.098, "bulk_modulus_gpa": 96.852, "shear_modulus_gpa": 40.321, "electronic_dielectric_constant": 4.211, "hse06_gap_between_levels_at_gamma_ev": 2.602, "failures": [], "structure_from_the_learned_potential": {"cubic_cell_side_angstrom": 10.881, "positions_angstrom": {"Ga": [[10.676, 2.056, 7.904], [7.049, 1.074, 3.85], [8.524, 9.504, 7.613], [2.673, 2.111, 2.526], [7.429, 0.579, 9.808], [0.001, 6.098, 4.284], [1.64, 8.623, 3.498], [6.138, 10.069, 6.287]], "Hf": [[4.767, 3.223, 9.293], [3.005, 5.211, 3.881], [7.125, 6.368, 9.499], [6.105, 5.222, 6.358]], "In": [[7.987, 4.224, 3.771], [2.584, 4.762, 0.271], [2.823, 0.229, 8.19], [4.022, 6.497, 8.854], [6.248, 7.217, 3.821], [0.285, 3.083, 4.679], [9.122, 6.306, 6.691], [9.181, 9.232, 4.278], [0.767, 8.269, 8.002], [7.286, 2.103, 7.153], [6.976, 9.278, 1.246], [1.468, 5.009, 7.387], [5.624, 1.397, 1.219], [3.966, 2.675, 5.616], [1.41, 0.116, 5.292], [3.675, 8.369, 6.231], [9.542, 1.372, 1.795], [2.241, 10.385, 0.696]], "O": [[5.399, 8.837, 4.998], [7.523, 6.104, 5.127], [8.668, 10.18, 10.508], [7.88, 9.406, 5.899], [9.617, 2.997, 3.233], [0.263, 8.565, 10.084], [1.761, 6.895, 4.153], [1.429, 1.579, 3.732], [3.734, 5.494, 1.983], [0.279, 9.743, 3.987], [0.361, 3.692, 8.588], [2.925, 6.796, 10.603], [9.642, 5.706, 2.926], [3.591, 0.61, 1.886], [7.382, 3.531, 5.661], [5.589, 5.134, 9.599], [8.948, 2.022, 8.517], [7.948, 8.282, 2.886], [6.596, 2.643, 2.968], [6.532, 2.225, 9.143], [10.119, 2.976, 0.454], [8.27, 7.823, 8.388], [4.888, 3.202, 0.512], [2.999, 9.719, 9.803], [3.824, 3.211, 3.555], [3.649, 1.669, 9.341], [4.731, 9.781, 7.499], [7.59, 5.362, 7.742], [0.564, 5.547, 0.386], [2.008, 2.953, 1.04], [2.469, 4.217, 5.707], [4.81, 5.732, 4.692], [6.243, 0.936, 5.549], [0.874, 0.999, 9.005], [1.988, 8.571, 1.715], [1.936, 9.601, 6.898], [6.112, 10.801, 2.69], [10.242, 9.86, 7.893], [1.123, 4.546, 3.323], [7.737, 1.646, 0.541], [3.025, 1.063, 6.267], [7.875, 7.531, 0.284], [5.467, 7.705, 10.009], [5.18, 6.823, 7.161], [5.132, 3.518, 7.122], [10.091, 7.524, 5.281], [2.451, 6.992, 7.415], [0.044, 1.626, 6.15], [5.961, 10.58, 10.74], [0.356, 0.413, 0.778], [10.735, 6.35, 8.137], [3.041, 4.54, 9.018], [5.243, 8.271, 2.189], [6.807, 5.495, 2.495], [2.965, 9.533, 4.386], [10.593, 4.887, 5.724], [8.482, 5.086, 10.323], [7.243, 10.792, 7.999], [8.704, 0.33, 3.454]], "Zn": [[10.672, 4.325, 1.808], [5.386, 4.251, 2.073], [10.334, 5.079, 9.696], [4.291, 7.304, 0.925], [4.551, 9.822, 3.33], [10.539, 10.555, 9.858], [4.941, 9.484, 9.457], [8.387, 6.535, 1.798], [9.255, 8.311, 10.101], [1.171, 7.387, 0.395], [8.401, 3.143, 10.233], [0.868, 2.177, 10.572]]}}, "structure_relaxed_by_dft": {"cubic_cell_side_angstrom": 10.84, "positions_angstrom": {"Ga": [[10.612, 2.018, 7.867], [7.027, 1.103, 3.832], [8.481, 9.465, 7.554], [2.664, 2.088, 2.506], [7.409, 0.582, 9.761], [0.027, 6.089, 4.278], [1.669, 8.596, 3.473], [6.092, 10.048, 6.252]], "Hf": [[4.717, 3.205, 9.265], [3.014, 5.182, 3.891], [7.073, 6.353, 9.459], [6.09, 5.197, 6.347]], "In": [[7.979, 4.234, 3.753], [2.578, 4.746, 0.294], [2.821, 0.222, 8.157], [3.995, 6.474, 8.828], [6.245, 7.203, 3.804], [0.298, 3.07, 4.669], [9.101, 6.268, 6.684], [9.158, 9.201, 4.246], [0.774, 8.234, 7.968], [7.246, 2.109, 7.139], [6.949, 9.243, 1.222], [1.473, 4.956, 7.359], [5.588, 1.391, 1.191], [4.029, 2.611, 5.562], [1.382, 0.112, 5.275], [3.647, 8.33, 6.187], [9.515, 1.367, 1.788], [2.238, 10.34, 0.654]], "O": [[5.37, 8.788, 4.981], [7.512, 6.079, 5.123], [8.634, 10.135, 10.466], [7.839, 9.403, 5.836], [9.594, 2.996, 3.214], [0.269, 8.545, 10.042], [1.808, 6.888, 4.186], [1.414, 1.566, 3.714], [3.722, 5.485, 1.994], [0.286, 9.701, 3.933], [0.335, 3.657, 8.55], [2.903, 6.761, 10.56], [9.619, 5.702, 2.921], [3.583, 0.584, 1.867], [7.363, 3.508, 5.633], [5.542, 5.101, 9.576], [8.892, 1.961, 8.52], [7.935, 8.257, 2.857], [6.581, 2.677, 2.949], [6.49, 2.223, 9.121], [10.078, 2.959, 0.432], [8.223, 7.779, 8.322], [4.834, 3.202, 0.519], [2.97, 9.631, 9.733], [3.828, 3.188, 3.522], [3.623, 1.618, 9.399], [4.679, 9.757, 7.463], [7.579, 5.29, 7.739], [0.558, 5.522, 0.399], [1.972, 2.947, 1.042], [2.493, 4.164, 5.688], [4.807, 5.726, 4.706], [6.136, 0.974, 5.511], [0.887, 0.98, 8.956], [2.035, 8.524, 1.693], [1.918, 9.555, 6.853], [6.109, 10.777, 2.67], [10.2, 9.826, 7.85], [1.129, 4.551, 3.324], [7.7, 1.634, 0.555], [2.941, 1.121, 6.277], [7.843, 7.512, 0.258], [5.452, 7.677, 9.996], [5.228, 6.805, 7.192], [5.126, 3.491, 7.105], [10.075, 7.513, 5.29], [2.458, 6.946, 7.362], [10.808, 1.589, 6.104], [5.927, 10.543, 10.685], [0.359, 0.404, 0.782], [10.713, 6.32, 8.124], [3.005, 4.498, 8.984], [5.226, 8.262, 2.184], [6.79, 5.503, 2.486], [2.962, 9.551, 4.367], [10.565, 4.864, 5.719], [8.432, 5.082, 10.322], [7.183, 10.75, 7.945], [8.688, 0.35, 3.467]], "Zn": [[10.638, 4.292, 1.808], [5.386, 4.246, 2.065], [10.284, 5.053, 9.672], [4.239, 7.298, 0.947], [4.536, 9.816, 3.299], [10.493, 10.528, 9.819], [4.927, 9.441, 9.41], [8.38, 6.508, 1.759], [9.228, 8.27, 10.03], [1.152, 7.359, 0.4], [8.337, 3.146, 10.223], [0.872, 2.18, 10.501]]}}, "run_times": ["r²SCAN response to a field in our DFT code, 4 runs (98 to 101 atoms): 31 to 38 s each on one H100."]}